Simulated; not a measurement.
{"material": "amorphous AlNbO₄ on GaN", "family": "amorphous insulators on GaN and silicon carbide", "design": {"channel": "GaN", "host": "Nb", "guest": "Al", "share": 0.5, "nitrogen": 0}, "what": "one periodic stack of amorphous AlNbO₄ and GaN(0001), with two interfaces", "formula": "Al19Ga120Nb19H18N120O85", "method": "Quenched from the melt with the learned potential PET-MAD, and partly relaxed in r²SCAN with the channel's inner planes held. The barriers use this stack's line-up, HSE06 edges for the channel, and dielectric-dependent PBE0 edges for the vibrating glass. The channel is two mirrored halves, whose backs are capped with hydrogen and face each other across a gap.", "check_against_measurements": {"summary": "Barriers for holes were compared with 18 photoemission values from three groups, mostly of simple oxides on GaN. A change of insulator within one group's values was 0.63 eV off, against 1.03 eV for predicting no change, but among the metal oxides alone it was hardly better than predicting no change. Barriers for electrons failed the same check (1.6 eV off, no better than no change), and oxynitrides, the interface's own dipole and the other properties are unchecked.", "properties": {"barrier for holes": {"bar": "missed, with an error in a change of 0.63 eV, where 0.5 was allowed and predicting no change gives 1.03", "least_change_taken_as_resolved": "0.65 eV"}}, "failed": {"barrier for electrons": "an error in a change of 1.63 eV, against a bar of 0.50 and 1.60 for predicting no change"}}, "known_limit": "Against 12 measured cases on GaN and SiC, ten of this method's conduction edges were within about 0.8 eV, as often high as low. MgO's was about 3 eV too low, and that of an oxide of Al and Ti 1.5 eV too high. So a change in the barrier for electrons between insulators was no better than predicting none.", "caveats": ["By our own rule, a cell is partly crystallised if its cations' strongest Bragg peak is over half a perfect crystal's. Glassy ones have 0.15 to 0.4 of it, and some lie between.", "The hybrid's gaps of these glasses can miss those of real films by about 2 eV either way. Silica's is 9.9 eV against a measured 8.9 (Afanas'ev and Stesmans, 2000), and MgO's barriers on GaN are 2.3 eV for holes and 0.1 for electrons, against a measured 1.2 and 2.8 (Supardan and colleagues, 2019)."], "against_photoemission": "This very pair wasn't compared. In the check's Al₂O₃ on GaN, the insulator's conduction edge over the channel's valence edge is 0.13 eV above the median of 3 series of measurements (whose values span 0.8 eV), and the barrier for holes is within 0.1 eV of the median of 2 series of measurements (whose values span 0.8 eV). In the check's Al₀.₆₄Ti₀.₃₆O₁.₆₈ on GaN, the insulator's conduction edge over the channel's valence edge is 1.55 eV above one group's measured value, and the barrier for holes is 0.66 eV above one group's measured value. This design may miss by another amount.", "quench_ps": 13.8, "partly_crystallised": false, "strongest_bragg_peak_of_the_cations": 0.198, "barriers_ev": {"electrons": 1.594, "holes": 1.119}, "r2scan_gap_at_one_k_point_ev": 1.535, "largest_force_left_ev_angstrom": 0.081, "structure_from_learned_potential": {"lattice_angstrom": [[9.567, 5.524, 0.0], [-9.567, 5.524, 0.0], [0.0, 0.0, 48.756]], "sites_fractional": [["Ga", 0.9963, 0.5005, 0.5724], ["Ga", 0.171, 0.8402, 0.5699], ["Ga", 0.0003, 0.0073, 0.5746], ["Ga", 0.1671, 0.3382, 0.5747], ["Ga", 0.3356, 0.6721, 0.5787], ["Ga", 0.3263, 0.1589, 0.5796], ["Ga", 0.5003, 0.5048, 0.5757], ["Ga", 0.6713, 0.8367, 0.5753], ["Ga", 0.5075, 0.0031, 0.5755], ["Ga", 0.6628, 0.3332, 0.5745], ["Ga", 0.834, 0.6697, 0.575], ["Ga", 0.8337, 0.1689, 0.5736], ["N", 0.1695, 0.6706, 0.5626], ["N", 0.3405, 0.003, 0.5621], ["N", 0.1707, 0.1719, 0.5625], ["N", 0.3338, 0.5071, 0.5634], ["N", 0.5002, 0.8316, 0.563], ["N", 0.4915, 0.3312, 0.5641], ["N", 0.6681, 0.6689, 0.5616], ["N", 0.8332, 0.001, 0.5607], ["N", 0.6669, 0.1699, 0.5614], ["N", 0.8295, 0.5019, 0.5618], ["N", 0.0027, 0.8386, 0.5628], ["N", 0.0, 0.3364, 0.561], ["Ga", 0.1684, 0.6666, 0.5217], ["Ga", 0.3362, 0.0026, 0.5218], ["Ga", 0.1683, 0.1677, 0.5226], ["Ga", 0.3337, 0.5015, 0.5228], ["Ga", 0.4998, 0.8324, 0.5228], ["Ga", 0.4976, 0.3326, 0.5232], ["Ga", 0.6664, 0.6671, 0.5221], ["Ga", 0.8328, 0.9996, 0.5216], ["Ga", 0.6667, 0.1669, 0.5218], ["Ga", 0.8319, 0.5, 0.5218], ["Ga", 0.999, 0.8341, 0.5217], ["Ga", 0.0, 0.3328, 0.5215], ["N", 0.0, 0.5, 0.5091], ["N", 0.1667, 0.8333, 0.5091], ["N", 0.0, 0.0, 0.5091], ["N", 0.1667, 0.3333, 0.5091], ["N", 0.3333, 0.6667, 0.5091], ["N", 0.3333, 0.1667, 0.5091], ["N", 0.5, 0.5, 0.5091], ["N", 0.6667, 0.8333, 0.5091], ["N", 0.5, 0.0, 0.5091], ["N", 0.6667, 0.3333, 0.5091], ["N", 0.8333, 0.6667, 0.5091], ["N", 0.8333, 0.1667, 0.5091], ["Ga", 0.0, 0.5, 0.4689], ["Ga", 0.1667, 0.8333, 0.4689], ["Ga", 0.0, 0.0, 0.4689], ["Ga", 0.1667, 0.3333, 0.4689], ["Ga", 0.3333, 0.6667, 0.4689], ["Ga", 0.3333, 0.1667, 0.4689], ["Ga", 0.5, 0.5, 0.4689], ["Ga", 0.6667, 0.8333, 0.4689], ["Ga", 0.5, 0.0, 0.4689], ["Ga", 0.6667, 0.3333, 0.4689], ["Ga", 0.8333, 0.6667, 0.4689], ["Ga", 0.8333, 0.1667, 0.4689], ["N", 0.1667, 0.6667, 0.4558], ["N", 0.3333, 1.0, 0.4558], ["N", 0.1667, 0.1667, 0.4558], ["N", 0.3333, 0.5, 0.4558], ["N", 0.5, 0.8333, 0.4558], ["N", 0.5, 0.3333, 0.4558], ["N", 0.6667, 0.6667, 0.4558], ["N", 0.8333, 1.0, 0.4558], ["N", 0.6667, 0.1667, 0.4558], ["N", 0.8333, 0.5, 0.4558], ["N", 0.0, 0.8333, 0.4558], ["N", 1.0, 0.3333, 0.4558], ["Ga", 0.1667, 0.6667, 0.4157], ["Ga", 0.3333, 1.0, 0.4157], ["Ga", 0.1667, 0.1667, 0.4157], ["Ga", 0.3333, 0.5, 0.4157], ["Ga", 0.5, 0.8333, 0.4157], ["Ga", 0.5, 0.3333, 0.4157], ["Ga", 0.6667, 0.6667, 0.4157], ["Ga", 0.8333, 1.0, 0.4157], ["Ga", 0.6667, 0.1667, 0.4157], ["Ga", 0.8333, 0.5, 0.4157], ["Ga", 0.0, 0.8333, 0.4157], ["Ga", 1.0, 0.3333, 0.4157], ["N", 0.0, 0.5, 0.4025], ["N", 0.1667, 0.8333, 0.4025], ["N", 0.0, 0.0, 0.4025], ["N", 0.1667, 0.3333, 0.4025], ["N", 0.3333, 0.6667, 0.4025], ["N", 0.3333, 0.1667, 0.4025], ["N", 0.5, 0.5, 0.4025], ["N", 0.6667, 0.8333, 0.4025], ["N", 0.5, 0.0, 0.4025], ["N", 0.6667, 0.3333, 0.4025], ["N", 0.8333, 0.6667, 0.4025], ["N", 0.8333, 0.1667, 0.4025], ["Ga", 0.0, 0.5, 0.3624], ["Ga", 0.1667, 0.8333, 0.3624], ["Ga", 0.0, 0.0, 0.3624], ["Ga", 0.1667, 0.3333, 0.3624], ["Ga", 0.3333, 0.6667, 0.3624], ["Ga", 0.3333, 0.1667, 0.3624], ["Ga", 0.5, 0.5, 0.3624], ["Ga", 0.6667, 0.8333, 0.3624], ["Ga", 0.5, 0.0, 0.3624], ["Ga", 0.6667, 0.3333, 0.3624], ["Ga", 0.8333, 0.6667, 0.3624], ["Ga", 0.8333, 0.1667, 0.3624], ["N", 0.1667, 0.6667, 0.3493], ["N", 0.3333, 1.0, 0.3493], ["N", 0.1667, 0.1667, 0.3493], ["N", 0.3333, 0.5, 0.3493], ["N", 0.5, 0.8333, 0.3493], ["N", 0.5, 0.3333, 0.3493], ["N", 0.6667, 0.6667, 0.3493], ["N", 0.8333, 1.0, 0.3493], ["N", 0.6667, 0.1667, 0.3493], ["N", 0.8333, 0.5, 0.3493], ["N", 0.0, 0.8333, 0.3493], ["N", 1.0, 0.3333, 0.3493], ["H", 0.3333, 1.0, 0.3283], ["H", 0.1667, 0.1667, 0.3283], ["H", 0.3333, 0.5, 0.3283], ["H", 0.5, 0.8333, 0.3283], ["H", 0.6667, 0.6667, 0.3283], ["H", 0.6667, 0.1667, 0.3283], ["H", 0.8333, 0.5, 0.3283], ["H", 0.0, 0.8333, 0.3283], ["H", 1.0, 0.3333, 0.3283], ["Ga", 0.9974, 0.5027, 0.9987], ["Ga", 0.1644, 0.8353, 0.9999], ["Ga", 0.9937, 0.0016, 0.9986], ["Ga", 0.1668, 0.3373, 0.0009], ["Ga", 0.3409, 0.6652, 0.0023], ["Ga", 0.3313, 0.1721, 0.9991], ["Ga", 0.5022, 0.5003, 0.0003], ["Ga", 0.6666, 0.8378, 0.0005], ["Ga", 0.4961, 0.9943, 0.0003], ["Ga", 0.6792, 0.3308, 0.0009], ["Ga", 0.8273, 0.6645, 0.9989], ["Ga", 0.834, 0.1803, 0.9978], ["N", 0.1713, 0.6705, 0.0121], ["N", 0.3312, 0.0034, 0.0117], ["N", 0.1625, 0.1667, 0.0128], ["N", 0.3363, 0.4971, 0.0148], ["N", 0.5015, 0.8346, 0.0148], ["N", 0.5059, 0.3311, 0.012], ["N", 0.6652, 0.6696, 0.0127], ["N", 0.8326, 0.0056, 0.0128], ["N", 0.66, 0.1567, 0.0142], ["N", 0.8363, 0.5062, 0.0138], ["N", 0.9952, 0.8331, 0.0119], ["N", 0.0022, 0.3403, 0.0129], ["Ga", 0.167, 0.6669, 0.0527], ["Ga", 0.3335, 0.0008, 0.0527], ["Ga", 0.1656, 0.1663, 0.0529], ["Ga", 0.3338, 0.4994, 0.054], ["Ga", 0.501, 0.8341, 0.054], ["Ga", 0.501, 0.3326, 0.0527], ["Ga", 0.6667, 0.6673, 0.053], ["Ga", 0.8337, 0.0014, 0.0526], ["Ga", 0.6662, 0.1647, 0.0535], ["Ga", 0.8343, 0.5013, 0.0534], ["Ga", 0.9988, 0.8333, 0.0525], ["Ga", 0.9998, 0.334, 0.0528], ["N", 0.0, 0.5, 0.0664], ["N", 0.1667, 0.8333, 0.0664], ["N", 0.0, 0.0, 0.0664], ["N", 0.1667, 0.3333, 0.0664], ["N", 0.3333, 0.6667, 0.0664], ["N", 0.3333, 0.1667, 0.0664], ["N", 0.5, 0.5, 0.0664], ["N", 0.6667, 0.8333, 0.0664], ["N", 0.5, 0.0, 0.0664], ["N", 0.6667, 0.3333, 0.0664], ["N", 0.8333, 0.6667, 0.0664], ["N", 0.8333, 0.1667, 0.0664], ["Ga", 0.0, 0.5, 0.1065], ["Ga", 0.1667, 0.8333, 0.1065], ["Ga", 0.0, 0.0, 0.1065], ["Ga", 0.1667, 0.3333, 0.1065], ["Ga", 0.3333, 0.6667, 0.1065], ["Ga", 0.3333, 0.1667, 0.1065], ["Ga", 0.5, 0.5, 0.1065], ["Ga", 0.6667, 0.8333, 0.1065], ["Ga", 0.5, 0.0, 0.1065], ["Ga", 0.6667, 0.3333, 0.1065], ["Ga", 0.8333, 0.6667, 0.1065], ["Ga", 0.8333, 0.1667, 0.1065], ["N", 0.1667, 0.6667, 0.1197], ["N", 0.3333, 1.0, 0.1197], ["N", 0.1667, 0.1667, 0.1197], ["N", 0.3333, 0.5, 0.1197], ["N", 0.5, 0.8333, 0.1197], ["N", 0.5, 0.3333, 0.1197], ["N", 0.6667, 0.6667, 0.1197], ["N", 0.8333, 1.0, 0.1197], ["N", 0.6667, 0.1667, 0.1197], ["N", 0.8333, 0.5, 0.1197], ["N", 0.0, 0.8333, 0.1197], ["N", 1.0, 0.3333, 0.1197], ["Ga", 0.1667, 0.6667, 0.1598], ["Ga", 0.3333, 1.0, 0.1598], ["Ga", 0.1667, 0.1667, 0.1598], ["Ga", 0.3333, 0.5, 0.1598], ["Ga", 0.5, 0.8333, 0.1598], ["Ga", 0.5, 0.3333, 0.1598], ["Ga", 0.6667, 0.6667, 0.1598], ["Ga", 0.8333, 1.0, 0.1598], ["Ga", 0.6667, 0.1667, 0.1598], ["Ga", 0.8333, 0.5, 0.1598], ["Ga", 0.0, 0.8333, 0.1598], ["Ga", 1.0, 0.3333, 0.1598], ["N", 0.0, 0.5, 0.1729], ["N", 0.1667, 0.8333, 0.1729], ["N", 0.0, 0.0, 0.1729], ["N", 0.1667, 0.3333, 0.1729], ["N", 0.3333, 0.6667, 0.1729], ["N", 0.3333, 0.1667, 0.1729], ["N", 0.5, 0.5, 0.1729], ["N", 0.6667, 0.8333, 0.1729], ["N", 0.5, 0.0, 0.1729], ["N", 0.6667, 0.3333, 0.1729], ["N", 0.8333, 0.6667, 0.1729], ["N", 0.8333, 0.1667, 0.1729], ["Ga", 0.0, 0.5, 0.2131], ["Ga", 0.1667, 0.8333, 0.2131], ["Ga", 0.0, 0.0, 0.2131], ["Ga", 0.1667, 0.3333, 0.2131], ["Ga", 0.3333, 0.6667, 0.2131], ["Ga", 0.3333, 0.1667, 0.2131], ["Ga", 0.5, 0.5, 0.2131], ["Ga", 0.6667, 0.8333, 0.2131], ["Ga", 0.5, 0.0, 0.2131], ["Ga", 0.6667, 0.3333, 0.2131], ["Ga", 0.8333, 0.6667, 0.2131], ["Ga", 0.8333, 0.1667, 0.2131], ["N", 0.1667, 0.6667, 0.2262], ["N", 0.3333, 1.0, 0.2262], ["N", 0.1667, 0.1667, 0.2262], ["N", 0.3333, 0.5, 0.2262], ["N", 0.5, 0.8333, 0.2262], ["N", 0.5, 0.3333, 0.2262], ["N", 0.6667, 0.6667, 0.2262], ["N", 0.8333, 1.0, 0.2262], ["N", 0.6667, 0.1667, 0.2262], ["N", 0.8333, 0.5, 0.2262], ["N", 0.0, 0.8333, 0.2262], ["N", 1.0, 0.3333, 0.2262], ["H", 0.3333, 1.0, 0.2471], ["H", 0.1667, 0.1667, 0.2471], ["H", 0.3333, 0.5, 0.2471], ["H", 0.5, 0.8333, 0.2471], ["H", 0.6667, 0.6667, 0.2471], ["H", 0.6667, 0.1667, 0.2471], ["H", 0.8333, 0.5, 0.2471], ["H", 0.0, 0.8333, 0.2471], ["H", 1.0, 0.3333, 0.2471], ["O", 0.1713, 0.9706, 0.6789], ["Nb", 0.6796, 0.6695, 0.633], ["O", 0.5327, 0.5864, 0.8662], ["O", 0.4118, 0.91, 0.9078], ["O", 0.7156, 0.6245, 0.9046], ["O", 0.6758, 0.8758, 0.7236], ["O", 0.0729, 0.0323, 0.8547], ["O", 0.0007, 0.5297, 0.6096], ["O", 0.2204, 0.7405, 0.7091], ["O", 0.622, 0.9756, 0.8656], ["O", 0.7366, 0.0979, 0.7029], ["O", 0.3214, 0.9092, 0.6534], ["O", 0.6628, 0.9624, 0.7747], ["Al", 0.1513, 0.0079, 0.947], ["O", 0.199, 0.8267, 0.7592], ["Nb", 0.6563, 0.5084, 0.9341], ["O", 0.9023, 0.1627, 0.9628], ["Nb", 0.2213, 0.6587, 0.7438], ["Nb", 0.8141, 0.2268, 0.8377], ["O", 0.1347, 0.1663, 0.6581], ["O", 0.4776, 0.947, 0.9627], ["O", 0.1503, 0.8516, 0.9611], ["O", 0.7819, 0.6178, 0.9619], ["O", 0.4394, 0.2098, 0.6589], ["Nb", 0.1995, 0.8034, 0.7961], ["Nb", 0.0941, 0.3942, 0.8825], ["Al", 0.1963, 0.8188, 0.6805], ["O", 0.2862, 0.1769, 0.961], ["O", 0.5185, 0.5531, 0.6127], ["O", 0.4621, 0.664, 0.9088], ["O", 0.2481, 0.6721, 0.9331], ["Al", 0.8358, 0.3281, 0.9382], ["Al", 0.0598, 0.4999, 0.8126], ["O", 0.6495, 0.1906, 0.8185], ["O", 0.8438, 0.0971, 0.6573], ["Al", 0.2887, 0.0567, 0.6486], ["O", 0.7224, 0.3897, 0.9264], ["O", 0.4107, 0.7203, 0.855], ["Nb", 0.0706, 0.7124, 0.87], ["O", 0.8326, 0.6965, 0.6123], ["Al", 0.1073, 0.7015, 0.9406], ["O", 0.0047, 0.3824, 0.8447], ["Nb", 0.0232, 0.1919, 0.6337], ["O", 0.2337, 0.4187, 0.9151], ["Al", 0.2155, 0.0239, 0.8403], ["O", 0.0163, 0.3635, 0.6528], ["O", 0.4152, 0.6729, 0.9674], ["Nb", 0.5617, 0.7832, 0.8777], ["Al", 0.8569, 0.2436, 0.6808], ["O", 0.7493, 0.1524, 0.9247], ["Nb", 0.8212, 0.0093, 0.9397], ["O", 0.0482, 0.7194, 0.9085], ["Nb", 0.7505, 0.0781, 0.7445], ["O", 0.9003, 0.6871, 0.861], ["O", 0.9372, 0.1686, 0.7499], ["Nb", 0.1159, 0.5385, 0.6367], ["O", 0.3853, 0.8634, 0.8021], ["O", 0.0959, 0.663, 0.8295], ["O", 0.8965, 0.9801, 0.907], ["O", 0.6871, 0.8642, 0.9617], ["Al", 0.7194, 0.2893, 0.7867], ["O", 0.3791, 0.168, 0.837], ["O", 0.2766, 0.0742, 0.613], ["O", 0.6883, 0.7566, 0.6661], ["Nb", 0.7349, 0.9223, 0.6889], ["Al", 0.0755, 0.3006, 0.727], ["O", 0.6904, 0.85, 0.6134], ["Al", 0.3945, 0.4889, 0.894], ["O", 0.1042, 0.6596, 0.6599], ["O", 0.2028, 0.3811, 0.9638], ["O", 0.4964, 0.4623, 0.9632], ["O", 0.1536, 0.2093, 0.7147], ["O", 0.3149, 0.691, 0.6188], ["Al", 0.3206, 0.9974, 0.8968], ["O", 0.4331, 0.4236, 0.8187], ["O", 0.1218, 0.5751, 0.8785], ["Nb", 0.4532, 0.8021, 0.9394], ["O", 0.7435, 0.2938, 0.6661], ["Al", 0.5026, 0.8236, 0.7843], ["O", 0.5377, 0.9892, 0.6123], ["O", 0.4024, 0.7399, 0.7546], ["O", 0.6692, 0.5159, 0.6547], ["O", 0.8322, 0.1575, 0.6105], ["Nb", 0.6209, 0.331, 0.6487], ["Al", 0.4312, 0.8619, 0.6372], ["O", 0.2674, 0.4296, 0.8658], ["O", 0.1501, 0.3601, 0.6121], ["O", 0.9171, 0.9647, 0.6935], ["O", 0.0386, 0.542, 0.9611], ["O", 0.6432, 0.3196, 0.6116], ["Al", 0.718, 0.6232, 0.8679], ["O", 0.7487, 0.8159, 0.8638], ["Al", 0.7021, 0.0092, 0.6295], ["O", 0.9879, 0.9848, 0.9593], ["Nb", 0.6128, 0.0831, 0.8952], ["O", 0.7035, 0.2124, 0.7552], ["O", 0.6613, 0.4575, 0.8504], ["O", 0.2253, 0.9082, 0.8656], ["Nb", 0.3909, 0.5646, 0.8294], ["O", 0.1789, 0.4757, 0.7395], ["O", 0.2244, 0.5028, 0.8133], ["O", 0.7896, 0.3137, 0.9732], ["Nb", 0.5358, 0.3352, 0.8253], ["O", 0.7493, 0.2428, 0.872], ["O", 0.0047, 0.0516, 0.6107], ["Nb", 0.9118, 0.0133, 0.8671], ["O", 0.9736, 0.1989, 0.8804], ["O", 0.8861, 0.3621, 0.8027], ["Al", 0.3327, 0.3496, 0.9456], ["O", 0.9787, 0.3364, 0.7044], ["O", 0.5117, 0.6993, 0.8054], ["Al", 0.1001, 0.0792, 0.6912], ["O", 0.4521, 0.3986, 0.9159], ["O", 0.1531, 0.9314, 0.8103], ["O", 0.2039, 0.0248, 0.914], ["O", 0.6209, 0.3714, 0.7907], ["O", 0.5817, 0.9124, 0.6575], ["O", 0.6304, 0.9096, 0.9144], ["O", 0.8509, 0.0777, 0.8352], ["Al", 0.1538, 0.4806, 0.9411], ["O", 0.1097, 0.6019, 0.7805], ["O", 0.9979, 0.3922, 0.9198], ["O", 0.4872, 0.1451, 0.8902]]}, "structure_after_r2scan": {"lattice_angstrom": [[9.567, 5.524, 0.0], [-9.567, 5.524, 0.0], [0.0, 0.0, 48.756]], "sites_fractional": [["Ga", 0.9969, 0.5017, 0.5723], ["Ga", 0.1741, 0.8517, 0.5775], ["Ga", 0.9962, 0.0014, 0.5744], ["Ga", 0.1651, 0.3357, 0.5756], ["Ga", 0.3311, 0.6682, 0.5783], ["Ga", 0.3235, 0.1489, 0.5762], ["Ga", 0.4973, 0.501, 0.5754], ["Ga", 0.6691, 0.8308, 0.5752], ["Ga", 0.5068, 0.9979, 0.5756], ["Ga", 0.6632, 0.3297, 0.5741], ["Ga", 0.8342, 0.6673, 0.5752], ["Ga", 0.8317, 0.1649, 0.574], ["N", 0.1682, 0.6759, 0.564], ["N", 0.3433, 0.9999, 0.561], ["N", 0.1689, 0.1687, 0.5629], ["N", 0.3304, 0.503, 0.5633], ["N", 0.4989, 0.827, 0.5628], ["N", 0.4905, 0.3272, 0.5642], ["N", 0.6667, 0.6641, 0.5616], ["N", 0.8307, 0.9977, 0.5607], ["N", 0.6661, 0.1656, 0.5614], ["N", 0.8284, 0.4992, 0.5616], ["N", 0.0023, 0.8361, 0.5631], ["N", 0.9989, 0.3341, 0.5615], ["Ga", 0.1687, 0.6698, 0.523], ["Ga", 0.335, 0.9999, 0.5217], ["Ga", 0.1675, 0.1675, 0.5225], ["Ga", 0.3329, 0.5011, 0.5228], ["Ga", 0.4996, 0.832, 0.5228], ["Ga", 0.4978, 0.3322, 0.5229], ["Ga", 0.6668, 0.6668, 0.5221], ["Ga", 0.8326, 0.9992, 0.5216], ["Ga", 0.6662, 0.1658, 0.5219], ["Ga", 0.8321, 0.5001, 0.5218], ["Ga", 0.0007, 0.8336, 0.5226], ["Ga", 0.9997, 0.3327, 0.5218], ["N", 0.0, 0.5, 0.5091], ["N", 0.1667, 0.8333, 0.5091], ["N", 0.0, 0.0, 0.5091], ["N", 0.1667, 0.3333, 0.5091], ["N", 0.3333, 0.6667, 0.5091], ["N", 0.3333, 0.1667, 0.5091], ["N", 0.5, 0.5, 0.5091], ["N", 0.6667, 0.8333, 0.5091], ["N", 0.5, 0.0, 0.5091], ["N", 0.6667, 0.3333, 0.5091], ["N", 0.8333, 0.6667, 0.5091], ["N", 0.8333, 0.1667, 0.5091], ["Ga", 0.0, 0.5, 0.4689], ["Ga", 0.1667, 0.8333, 0.4689], ["Ga", 0.0, 0.0, 0.4689], ["Ga", 0.1667, 0.3333, 0.4689], ["Ga", 0.3333, 0.6667, 0.4689], ["Ga", 0.3333, 0.1667, 0.4689], ["Ga", 0.5, 0.5, 0.4689], ["Ga", 0.6667, 0.8333, 0.4689], ["Ga", 0.5, 0.0, 0.4689], ["Ga", 0.6667, 0.3333, 0.4689], ["Ga", 0.8333, 0.6667, 0.4689], ["Ga", 0.8333, 0.1667, 0.4689], ["N", 0.1667, 0.6667, 0.4558], ["N", 0.3333, 1.0, 0.4558], ["N", 0.1667, 0.1667, 0.4558], ["N", 0.3333, 0.5, 0.4558], ["N", 0.5, 0.8333, 0.4558], ["N", 0.5, 0.3333, 0.4558], ["N", 0.6667, 0.6667, 0.4558], ["N", 0.8333, 1.0, 0.4558], ["N", 0.6667, 0.1667, 0.4558], ["N", 0.8333, 0.5, 0.4558], ["N", 0.0, 0.8333, 0.4558], ["N", 1.0, 0.3333, 0.4558], ["Ga", 0.1667, 0.6667, 0.4157], ["Ga", 0.3333, 1.0, 0.4157], ["Ga", 0.1667, 0.1667, 0.4157], ["Ga", 0.3333, 0.5, 0.4157], ["Ga", 0.5, 0.8333, 0.4157], ["Ga", 0.5, 0.3333, 0.4157], ["Ga", 0.6667, 0.6667, 0.4157], ["Ga", 0.8333, 1.0, 0.4157], ["Ga", 0.6667, 0.1667, 0.4157], ["Ga", 0.8333, 0.5, 0.4157], ["Ga", 0.0, 0.8333, 0.4157], ["Ga", 1.0, 0.3333, 0.4157], ["N", 0.0, 0.5, 0.4025], ["N", 0.1667, 0.8333, 0.4025], ["N", 0.0, 0.0, 0.4025], ["N", 0.1667, 0.3333, 0.4025], ["N", 0.3333, 0.6667, 0.4025], ["N", 0.3333, 0.1667, 0.4025], ["N", 0.5, 0.5, 0.4025], ["N", 0.6667, 0.8333, 0.4025], ["N", 0.5, 0.0, 0.4025], ["N", 0.6667, 0.3333, 0.4025], ["N", 0.8333, 0.6667, 0.4025], ["N", 0.8333, 0.1667, 0.4025], ["Ga", 0.0, 0.5, 0.3624], ["Ga", 0.1667, 0.8333, 0.3624], ["Ga", 0.0, 0.0, 0.3624], ["Ga", 0.1667, 0.3333, 0.3624], ["Ga", 0.3333, 0.6667, 0.3624], ["Ga", 0.3333, 0.1667, 0.3624], ["Ga", 0.5, 0.5, 0.3624], ["Ga", 0.6667, 0.8333, 0.3624], ["Ga", 0.5, 0.0, 0.3624], ["Ga", 0.6667, 0.3333, 0.3624], ["Ga", 0.8333, 0.6667, 0.3624], ["Ga", 0.8333, 0.1667, 0.3624], ["N", 0.1667, 0.6667, 0.3493], ["N", 0.3333, 1.0, 0.3493], ["N", 0.1667, 0.1667, 0.3493], ["N", 0.3333, 0.5, 0.3493], ["N", 0.5, 0.8333, 0.3493], ["N", 0.5, 0.3333, 0.3493], ["N", 0.6667, 0.6667, 0.3493], ["N", 0.8333, 1.0, 0.3493], ["N", 0.6667, 0.1667, 0.3493], ["N", 0.8333, 0.5, 0.3493], ["N", 0.0, 0.8333, 0.3493], ["N", 1.0, 0.3333, 0.3493], ["H", 0.3333, 1.0, 0.3283], ["H", 0.1667, 0.1667, 0.3283], ["H", 0.3333, 0.5, 0.3283], ["H", 0.5, 0.8333, 0.3283], ["H", 0.6667, 0.6667, 0.3283], ["H", 0.6667, 0.1667, 0.3283], ["H", 0.8333, 0.5, 0.3283], ["H", 0.0, 0.8333, 0.3283], ["H", 1.0, 0.3333, 0.3283], ["Ga", 0.9968, 0.5003, 0.9985], ["Ga", 0.1643, 0.8337, 0.0002], ["Ga", 0.9952, 0.0014, 0.9989], ["Ga", 0.1675, 0.3366, 0.0012], ["Ga", 0.3429, 0.6647, 0.0022], ["Ga", 0.3321, 0.1722, 0.9989], ["Ga", 0.5031, 0.5002, 1.0], ["Ga", 0.6676, 0.8382, 0.0007], ["Ga", 0.4962, 0.9939, 0.0002], ["Ga", 0.68, 0.3298, 0.0011], ["Ga", 0.8279, 0.664, 0.9992], ["Ga", 0.835, 0.1794, 0.9981], ["N", 0.1718, 0.6687, 0.0117], ["N", 0.3314, 0.0028, 0.0116], ["N", 0.1641, 0.1667, 0.0129], ["N", 0.3378, 0.4971, 0.0149], ["N", 0.5023, 0.835, 0.0149], ["N", 0.5067, 0.3308, 0.0119], ["N", 0.6657, 0.6695, 0.0127], ["N", 0.834, 0.0052, 0.0131], ["N", 0.6601, 0.1554, 0.0144], ["N", 0.8369, 0.5054, 0.0139], ["N", 0.9959, 0.8324, 0.0122], ["N", 0.003, 0.3398, 0.0132], ["Ga", 0.167, 0.6665, 0.0526], ["Ga", 0.3336, 0.001, 0.0526], ["Ga", 0.1658, 0.1663, 0.053], ["Ga", 0.3341, 0.4994, 0.054], ["Ga", 0.501, 0.8342, 0.054], ["Ga", 0.501, 0.3325, 0.0526], ["Ga", 0.6665, 0.6672, 0.053], ["Ga", 0.8338, 0.0013, 0.0527], ["Ga", 0.6661, 0.1645, 0.0536], ["Ga", 0.8344, 0.5013, 0.0534], ["Ga", 0.9986, 0.8331, 0.0526], ["Ga", 0.9999, 0.334, 0.053], ["N", 0.0, 0.5, 0.0664], ["N", 0.1667, 0.8333, 0.0664], ["N", 0.0, 0.0, 0.0664], ["N", 0.1667, 0.3333, 0.0664], ["N", 0.3333, 0.6667, 0.0664], ["N", 0.3333, 0.1667, 0.0664], ["N", 0.5, 0.5, 0.0664], ["N", 0.6667, 0.8333, 0.0664], ["N", 0.5, 0.0, 0.0664], ["N", 0.6667, 0.3333, 0.0664], ["N", 0.8333, 0.6667, 0.0664], ["N", 0.8333, 0.1667, 0.0664], ["Ga", 0.0, 0.5, 0.1065], ["Ga", 0.1667, 0.8333, 0.1065], ["Ga", 0.0, 0.0, 0.1065], ["Ga", 0.1667, 0.3333, 0.1065], ["Ga", 0.3333, 0.6667, 0.1065], ["Ga", 0.3333, 0.1667, 0.1065], ["Ga", 0.5, 0.5, 0.1065], ["Ga", 0.6667, 0.8333, 0.1065], ["Ga", 0.5, 0.0, 0.1065], ["Ga", 0.6667, 0.3333, 0.1065], ["Ga", 0.8333, 0.6667, 0.1065], ["Ga", 0.8333, 0.1667, 0.1065], ["N", 0.1667, 0.6667, 0.1197], ["N", 0.3333, 1.0, 0.1197], ["N", 0.1667, 0.1667, 0.1197], ["N", 0.3333, 0.5, 0.1197], ["N", 0.5, 0.8333, 0.1197], ["N", 0.5, 0.3333, 0.1197], ["N", 0.6667, 0.6667, 0.1197], ["N", 0.8333, 1.0, 0.1197], ["N", 0.6667, 0.1667, 0.1197], ["N", 0.8333, 0.5, 0.1197], ["N", 0.0, 0.8333, 0.1197], ["N", 1.0, 0.3333, 0.1197], ["Ga", 0.1667, 0.6667, 0.1598], ["Ga", 0.3333, 1.0, 0.1598], ["Ga", 0.1667, 0.1667, 0.1598], ["Ga", 0.3333, 0.5, 0.1598], ["Ga", 0.5, 0.8333, 0.1598], ["Ga", 0.5, 0.3333, 0.1598], ["Ga", 0.6667, 0.6667, 0.1598], ["Ga", 0.8333, 1.0, 0.1598], ["Ga", 0.6667, 0.1667, 0.1598], ["Ga", 0.8333, 0.5, 0.1598], ["Ga", 0.0, 0.8333, 0.1598], ["Ga", 1.0, 0.3333, 0.1598], ["N", 0.0, 0.5, 0.1729], ["N", 0.1667, 0.8333, 0.1729], ["N", 0.0, 0.0, 0.1729], ["N", 0.1667, 0.3333, 0.1729], ["N", 0.3333, 0.6667, 0.1729], ["N", 0.3333, 0.1667, 0.1729], ["N", 0.5, 0.5, 0.1729], ["N", 0.6667, 0.8333, 0.1729], ["N", 0.5, 0.0, 0.1729], ["N", 0.6667, 0.3333, 0.1729], ["N", 0.8333, 0.6667, 0.1729], ["N", 0.8333, 0.1667, 0.1729], ["Ga", 0.0, 0.5, 0.2131], ["Ga", 0.1667, 0.8333, 0.2131], ["Ga", 0.0, 0.0, 0.2131], ["Ga", 0.1667, 0.3333, 0.2131], ["Ga", 0.3333, 0.6667, 0.2131], ["Ga", 0.3333, 0.1667, 0.2131], ["Ga", 0.5, 0.5, 0.2131], ["Ga", 0.6667, 0.8333, 0.2131], ["Ga", 0.5, 0.0, 0.2131], ["Ga", 0.6667, 0.3333, 0.2131], ["Ga", 0.8333, 0.6667, 0.2131], ["Ga", 0.8333, 0.1667, 0.2131], ["N", 0.1667, 0.6667, 0.2262], ["N", 0.3333, 1.0, 0.2262], ["N", 0.1667, 0.1667, 0.2262], ["N", 0.3333, 0.5, 0.2262], ["N", 0.5, 0.8333, 0.2262], ["N", 0.5, 0.3333, 0.2262], ["N", 0.6667, 0.6667, 0.2262], ["N", 0.8333, 1.0, 0.2262], ["N", 0.6667, 0.1667, 0.2262], ["N", 0.8333, 0.5, 0.2262], ["N", 0.0, 0.8333, 0.2262], ["N", 1.0, 0.3333, 0.2262], ["H", 0.3333, 1.0, 0.2471], ["H", 0.1667, 0.1667, 0.2471], ["H", 0.3333, 0.5, 0.2471], ["H", 0.5, 0.8333, 0.2471], ["H", 0.6667, 0.6667, 0.2471], ["H", 0.6667, 0.1667, 0.2471], ["H", 0.8333, 0.5, 0.2471], ["H", 0.0, 0.8333, 0.2471], ["H", 1.0, 0.3333, 0.2471], ["O", 0.1519, 0.9403, 0.6762], ["Nb", 0.6705, 0.6483, 0.6327], ["O", 0.5389, 0.5912, 0.8664], ["O", 0.4244, 0.9013, 0.9062], ["O", 0.7223, 0.6273, 0.9054], ["O", 0.6659, 0.847, 0.7233], ["O", 0.0923, 0.033, 0.8574], ["O", 0.9886, 0.5145, 0.6098], ["O", 0.1999, 0.7134, 0.7099], ["O", 0.6477, 0.9849, 0.8661], ["O", 0.714, 0.0675, 0.7027], ["O", 0.3132, 0.8801, 0.6545], ["O", 0.6471, 0.9434, 0.7725], ["Al", 0.1544, 0.0039, 0.9471], ["O", 0.1848, 0.8055, 0.7591], ["Nb", 0.6617, 0.5072, 0.9342], ["O", 0.9128, 0.1635, 0.9641], ["Nb", 0.2015, 0.6303, 0.7445], ["Nb", 0.8174, 0.2022, 0.8387], ["O", 0.1137, 0.1514, 0.6592], ["O", 0.4808, 0.9482, 0.9623], ["O", 0.1504, 0.8461, 0.9615], ["O", 0.7842, 0.6168, 0.9625], ["O", 0.4076, 0.1748, 0.6495], ["Nb", 0.19, 0.7879, 0.796], ["Nb", 0.0988, 0.3902, 0.8822], ["Al", 0.1821, 0.7903, 0.6806], ["O", 0.2871, 0.1756, 0.9607], ["O", 0.5073, 0.5383, 0.6124], ["O", 0.4724, 0.6672, 0.9092], ["O", 0.2547, 0.6713, 0.935], ["Al", 0.8514, 0.3393, 0.9395], ["Al", 0.0559, 0.4866, 0.814], ["O", 0.6614, 0.1406, 0.8167], ["O", 0.8273, 0.0728, 0.6572], ["Al", 0.264, 0.0072, 0.6452], ["O", 0.7365, 0.3957, 0.9266], ["O", 0.4184, 0.7264, 0.8552], ["Nb", 0.076, 0.7087, 0.87], ["O", 0.8264, 0.6779, 0.6128], ["Al", 0.1106, 0.6977, 0.9408], ["O", 0.0079, 0.3722, 0.8458], ["Nb", 0.0077, 0.1779, 0.6341], ["O", 0.2468, 0.4164, 0.9165], ["Al", 0.2274, 0.0181, 0.8413], ["O", 0.9884, 0.3407, 0.6524], ["O", 0.4261, 0.6764, 0.9681], ["Nb", 0.5697, 0.7893, 0.878], ["Al", 0.8341, 0.2143, 0.6806], ["O", 0.7624, 0.1595, 0.9261], ["Nb", 0.8308, 0.0135, 0.9401], ["O", 0.0543, 0.7138, 0.9084], ["Nb", 0.7441, 0.0602, 0.7434], ["O", 0.9079, 0.6923, 0.8619], ["O", 0.929, 0.138, 0.75], ["Nb", 0.1034, 0.5126, 0.6356], ["O", 0.3743, 0.8422, 0.8015], ["O", 0.089, 0.6511, 0.8298], ["O", 0.9117, 0.9815, 0.9087], ["O", 0.6912, 0.8706, 0.9621], ["Al", 0.7191, 0.2605, 0.7884], ["O", 0.3926, 0.1631, 0.84], ["O", 0.2303, 0.9882, 0.6084], ["O", 0.6825, 0.7307, 0.666], ["Nb", 0.722, 0.8955, 0.6889], ["Al", 0.065, 0.2691, 0.7268], ["O", 0.6858, 0.8341, 0.6131], ["Al", 0.4049, 0.4919, 0.8945], ["O", 0.0973, 0.6342, 0.6597], ["O", 0.2078, 0.3831, 0.9646], ["O", 0.4986, 0.4604, 0.963], ["O", 0.1495, 0.1818, 0.7153], ["O", 0.3063, 0.6725, 0.6181], ["Al", 0.3312, 0.9899, 0.8974], ["O", 0.431, 0.4197, 0.8195], ["O", 0.1293, 0.5718, 0.8786], ["Nb", 0.4648, 0.8046, 0.9398], ["O", 0.7115, 0.2578, 0.6671], ["Al", 0.4902, 0.8039, 0.783], ["O", 0.5268, 0.9719, 0.6128], ["O", 0.3836, 0.7102, 0.7548], ["O", 0.6445, 0.4831, 0.6534], ["O", 0.8204, 0.1393, 0.6108], ["Nb", 0.5991, 0.3006, 0.647], ["Al", 0.4213, 0.8357, 0.6368], ["O", 0.2759, 0.431, 0.8669], ["O", 0.1414, 0.3531, 0.6132], ["O", 0.9064, 0.9452, 0.6934], ["O", 0.0316, 0.5323, 0.9601], ["O", 0.6459, 0.3043, 0.611], ["Al", 0.7253, 0.6271, 0.8688], ["O", 0.7554, 0.8157, 0.8655], ["Al", 0.6906, 0.9875, 0.6296], ["O", 0.9921, 0.9821, 0.96], ["Nb", 0.6295, 0.0916, 0.8961], ["O", 0.7109, 0.2024, 0.7552], ["O", 0.6639, 0.4588, 0.8522], ["O", 0.2363, 0.9008, 0.8662], ["Nb", 0.3953, 0.5673, 0.8304], ["O", 0.1582, 0.4472, 0.7393], ["O", 0.2273, 0.5036, 0.815], ["O", 0.7913, 0.3107, 0.9738], ["Nb", 0.5346, 0.3366, 0.8276], ["O", 0.7511, 0.2426, 0.8717], ["O", 0.0044, 0.0468, 0.6104], ["Nb", 0.9266, 0.0086, 0.8684], ["O", 0.9731, 0.1924, 0.8808], ["O", 0.8847, 0.3427, 0.805], ["Al", 0.3356, 0.3502, 0.9448], ["O", 0.961, 0.2936, 0.7041], ["O", 0.5159, 0.694, 0.8054], ["Al", 0.0887, 0.0556, 0.6907], ["O", 0.4626, 0.3983, 0.9155], ["O", 0.1605, 0.926, 0.8115], ["O", 0.2122, 0.013, 0.9148], ["O", 0.6228, 0.3432, 0.7951], ["O", 0.5693, 0.8824, 0.657], ["O", 0.644, 0.9155, 0.9147], ["O", 0.8744, 0.0672, 0.8351], ["Al", 0.1633, 0.4801, 0.941], ["O", 0.0984, 0.5812, 0.781], ["O", 0.0093, 0.3902, 0.9194], ["O", 0.496, 0.1441, 0.8941]]}, "definitions": "The barrier for holes is the channel's valence edge less the insulator's, and that for electrons is the insulator's conduction edge less the channel's. By our own rule, the glass's valence edge passes over one filled level for every 20 anions, which in oxides usually puts it 0.2 to 0.7 eV under the highest, and with nitrogen can put it further. Its conduction edge passes over up to as many empty levels that are spread over fewer than ten atoms.", "run_times": ["r²SCAN and HSE06 on the channel's crystal (4 atoms): 11 s on 16 vCPUs (Intel Xeon).", "melt, quench and vibrations of the glass with PET-MAD, 6 runs (108 atoms): 1,263 to 2,820 s each on 4 vCPUs (AMD EPYC, Intel Xeon).", "r²SCAN relaxation of the glass in the DFT code, 6 runs (108 atoms): 169 to 514 s each on 16 vCPUs (AMD EPYC, Intel Xeon).", "levels of the glass in the DFT code, once with HSE06 and twice with dielectric-dependent PBE0, 6 runs (108 atoms): 266 to 486 s each on 16 vCPUs (AMD EPYC, Intel Xeon).", "melt and quench of the insulator on the channel with PET-MAD, 10 runs (291 atoms): 1,407 to 2,378 s each on 16 vCPUs (AMD EPYC).", "r²SCAN relaxation of the stack in the DFT code, 10 runs (381 atoms): 387 to 877 s each on 16 vCPUs (AMD EPYC, Intel Xeon)."]}